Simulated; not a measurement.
{"formula": "PdSnF6", "space_group": "R-3", "property": "relaxed structure and formation energy", "method": {"name": "r²SCAN", "program": "dft", "known_error": "On oxides and halides in our tests, it missed measured formation enthalpies by 0.07 eV per atom and volumes by 1% on average. Its competing phases and elements may have used any of our builds. Put on one zero, their energies agreed within 0.13 meV per atom in nine of ten, but about one magnetic run in fifty ended in another state."}, "notes": ["A learned potential took the relaxation's first steps, and DFT finished it. No distortion of lower symmetry was looked for, except any that an order of spins or orbitals brings, so the crystal may be unstable against one.", "The values with spin–orbit coupling rest on a further run, with no atom moved and the spins started along c. All the others leave it out.", "The hull is built from a list of measured and predicted phases of these elements, in the same method. Most of those were relaxed by a learned potential and then loosely by DFT, which in a few left the potential's cell as it was.", "In our tests the cohesive energies of 22 transition metals missed by 0.4 eV per atom on average, and a compound carries its elements' errors in proportion.", "The formation energy is relative to fcc Pd (ferromagnetic in r²SCAN, unlike the real metal; the moments lower that metal by about 10 meV per Pd atom), grey Sn and F₂ molecules.", "Our list of phases has no other structure of this formula, so none was compared.", "Its gap is called direct or indirect in the zone of the magnetic cell, which is twice as large as the crystal's primitive cell and folds its bands.", "r²SCAN can choose the wrong magnetic order, or give one to a crystal that really has none."], "caution": "Some of these results are doubtful; see the notes after them.", "values": {"formation_energy_eV_per_atom": -2.227, "energy_above_hull_meV_per_atom": 0, "cohesive_energy_eV_per_atom": 3.81, "band_gap_eV": 2.43, "gap_is_direct": false, "least_direct_gap_eV": 2.48, "density_g_per_cm3": 4.99, "volume_Å3_per_atom": 14.1, "magnetic_order": "antiferromagnetic", "kind_of_order_is_decided_in_this_method": true, "net_moment_μB_per_formula_unit": 0.0, "formation_energy_with_spin_orbit_eV_per_atom": -2.224, "band_gap_with_spin_orbit_eV": 2.35, "dimensions_of_bonding": 3, "is_polar": false, "nearest_neighbours_Å": {"Sn–F": 1.98, "Pd–F": 2.17}, "neighbours": {"Pd": "6 F at 2.17 Å [PdF₆ octahedron]", "Sn": "6 F at 1.98 Å [SnF₆ octahedron]", "F": "1 Sn at 1.98 Å and 1 Pd at 2.17 Å (Sn–F–Pd 136°)"}, "shortest_distances_of_other_pairs_Å": {"Pd–Sn": 3.85}, "lowest_mixture_of_other_formulas": [{"formula": "SnF4", "space_group": "I4/mmm", "share_of_atoms": 0.625, "formation_energy_eV_per_atom": -2.623, "structure_is_from": "the Materials Project"}, {"formula": "PdF2", "space_group": "Pa-3", "share_of_atoms": 0.375, "formation_energy_eV_per_atom": -1.412, "structure_is_from": "the Materials Project"}], "energy_above_that_mixture_meV_per_atom": -58}, "structure": {"cell": {"a": 5.182, "c": 14.554}, "sites": [["Pd", "3a", 0, 0, 0], ["Sn", "3b", 0, 0, 0.5], ["F", "18f", 0.0182, 0.3605, 0.2454]], "relaxed_in": "r²SCAN", "before_relaxation": {"source": "a calculated one, made by putting other elements into a structure from the Materials Project or the Crystallography Open Database and relaxing it with the learned potential PET-OMat", "space_group": "R-3", "cell": {"a": 5.273, "c": 14.929}, "sites": [["Pd", "3a", 0, 0, 0], ["Sn", "3b", 0, 0, 0.5], ["F", "18f", 0.0151, 0.3657, 0.2452]]}}, "notes_on_the_results": {"notes": ["Through its 6 F, Pd shares corners with 6 Sn. Through its 6 F, Sn shares corners with 6 Pd.", "The PdF₂ in the mixture lies 2 meV per atom below its usual form, which is in space group P4_2/mnm (COD 2310524).", "Without a U, the gap in r²SCAN of a compound with moments on an open d shell can be several times too narrow."]}, "run_times": {"relaxation_and_ground_state": ["The learned potential PET-MAD, first guess at the structure, which DFT may not use (8 atoms): 16 s on 4 vCPUs (Intel Xeon).", "r²SCAN single point, 8 runs: from 6 s (8 atoms, 4×4×4 k-mesh, light settings) to 16 s (8 atoms, 392 k-points, spin-polarised) on 4 vCPUs (AMD EPYC), summing to 80 s.", "r²SCAN single point (16 atoms, 196 k-points, spin-polarised): 12 s on 16 vCPUs (Intel Xeon).", "r²SCAN relaxation (8 atoms, 98 k-points, spin-polarised, 6 steps): 20 s on 4 vCPUs (AMD EPYC).", "r²SCAN single point with band energies, 2 runs (16 atoms, 196 k-points, spin-polarised): 10 s (bands at 18 k-points) and 15 s (bands at 47 k-points) on 16 vCPUs (AMD EPYC).", "r²SCAN single point with band energies (16 atoms, 32 k-points, bands at 10 k-points, spin-polarised): 15 s on 4 vCPUs (AMD EPYC).", "r²SCAN+SOC single point with band energies (16 atoms, 32 k-points, bands at 10 k-points): 28 s on 16 vCPUs (AMD EPYC).", "Together these used 26 vCPU-minutes."]}}